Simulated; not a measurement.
{"step": "RuO3* → RuO2* + O*", "covered_by": "Si*, 16 in the cell, or 15.7 a nm²", "face": "Ru(0001)", "about": "Part of a network of reactions for the thermal atomic layer deposition of Ru on itself. The slab was cut from the crystal at rev-vdW-DF2's lattice (a = 2.711, c = 4.276 Å), and is 6.4 Å thick, with its lowest 50% of atoms held. In rev-vdW-DF2's tests of this slab with Cl, CO and an adatom, a finer k-mesh than the energies' moved an energy of adsorption by up to 0.01 eV (0.5%), a wider cell (where the site was the same) by 0.01 eV (0.6%), and more held layers by 0.07 eV (3.3%), where the percentages are of those energies' mean size.", "method": "Plane-wave PAW DFT in our DFT code. rev-vdW-DF2 made the structures and vibrations, from starts that learned potentials proposed, and r²SCAN+rVV10, optB88-vdW and RPBE are single points on those structures. optB88-vdW is close kin to rev-vdW-DF2, so their agreement shows little. RPBE has no dispersion, so it binds large fragments too weakly, to the slab and to each other. A star marks what is adsorbed. Energies are electronic, with no zero-point energy unless they say so. PET-MAD ran with D3 dispersion. The slab is Ru64, with its lowest 32 atoms held, in a cell of 1.02 nm² by 25 Å, with a dipole correction. Its k-mesh is 2×2 shifted for structures and 3×3 shifted for energies, which are extrapolated from a Gaussian smearing of 0.2 eV. Each energy had a search for lower electronic states. rev-vdW-DF2's also tested for a magnet, and the other methods have spin only where it found one. In a bond or a structure the slab's atoms are marked (s) and the layer's (l), and z is from the slab's highest atom under the layer alone. Atoms count as bonded within 1.22 times the sum of their covalent radii plus 0.1 Å, and hollows of different stacking aren't told apart. Wavenumbers are with the slab held still, so by the reduced mass the stretch of a bond to one of its atoms is too low, by up to about half where that atom is much the lighter. The layer is held still too, so the stretch of a heavy atom's bond to one of its light atoms can be several times too low. The layer serves as the surface. Its atoms stay near their places in the lowest arrangement found in which all touch the slab, and none of the slab's moves by over about 1.8 Å. Each energy is taken against that layer alone. Whatever the equation names is added to the whole layer. Whether such a layer would form, or last at a process's temperature, isn't tested here. Each reactant and product is at its lowest found, in a cell of its own with the whole layer.", "the_layer_alone_in_rev-vdW-DF2": {"copies_by_their_bonds": {"Si to 3 Ru": 16}, "contacts_of_bonding_length_between_copies": {"Si–Si": 48}}, "search": "The learned potential PET-MAD began 18 scans and 40 guesses with the bonds half made, and refined the lowest. Another search began from a low pose of RuO3* that DFT had relaxed, and DFT also tried pulling that apart. DFT tried only the lowest few paths, and a lower one may exist. Moves between sites are taken to be faster than the step.", "known_errors": ["Against 15 barriers of small molecules on Ru, Rh, Ir and NiAl, derived from measurements (three are those of functionals that match molecular beams, one of them RPBE), the mean absolute error was 0.41 eV (46% of the mean size) in rev-vdW-DF2, 0.50 (55%) in r²SCAN+rVV10, 0.35 (39%) in optB88-vdW and 0.16 (18%) in RPBE. On average rev-vdW-DF2 put the 7 from the gas 0.56 eV (77%) too low, the 5 splittings on the surface 0.29 eV (31%) too low and the 3 recombinations 0.28 eV (22%) too high. In rev-vdW-DF2, 29 differences between them of over 0.2 eV (0.87 on average) were 58% off, and 86% had the right sign. So rev-vdW-DF2 missed our pass mark (0.2 eV and 25%, with differences under 50% off and 85% right in sign). RPBE met it. Trends between faces are barely tested. No measured case had a halogen, a precursor or a large ligand, or was on Mo or a silicide.", "In all 26 whole reactions that were checked against tabulated enthalpies (of metal halides, carbonyls and RuO₄), all four methods put the way from the gaseous precursor to the film too far uphill, by a mean 1.6 to 1.9 eV a molecule (47% to 57% of the mean size). Their spread doesn't show this error, and how it's shared among the steps is unknown.", "That check is of clean faces. Among spectators only two values were checked, water's binding among O on Ru and CO's barrier to burning among O on Rh (with 0.44 of a layer, against the measured 0.5), and the mean absolute error was 0.18 eV (20% of the mean size) in rev-vdW-DF2, 0.33 (37%) in r²SCAN+rVV10, 0.18 (21%) in optB88-vdW and 0.27 (30%) in RPBE. These are too few for a pass.", "A lower arrangement may exist. A fragment that is no step's reactant has seldom had such a start.", "Of 161 random states and tops on covered faces, a search twice as long from another seed found one lower by over 0.1 eV for 29 (18%), by 1.12 eV at most, and only a higher one for 25. It found one for 1 of the 2 that had none.", "In 14 random cases with no spin in the narrower cells, VASP's r²SCAN+rVV10 gave the saddles' heights over their two ends within 0.008 eV of this program's on average (1.0% of their mean size), and 0.04 eV at worst."], "outcome": "On the lowest proposed path DFT couldn't converge this step's saddle, so the barrier is only an estimate, which may be too high or too low. The top is no stationary point: DFT relaxed it with its reacting coordinates held where PET-MAD's path was highest, and with springs on any other bond within the adsorbate that was about to part. ", "top_above_the_reactants_eV": {"clean": {"rev-vdW-DF2": 0.35, "optB88-vdW": 0.34, "RPBE": 0.48}}, "top_above_the_free_molecule_eV": {"clean": {"rev-vdW-DF2": -4.58, "r²SCAN+rVV10": -5.23, "optB88-vdW": -4.53, "RPBE": -3.08}}, "top_above_the_products_eV": {"clean": {"rev-vdW-DF2": 1.1, "r²SCAN+rVV10": 1.21, "optB88-vdW": 1.1, "RPBE": 0.88}}, "reaction_energy_eV": {"covered": {"rev-vdW-DF2": -1.02, "r²SCAN+rVV10": -1.05, "optB88-vdW": -0.87, "RPBE": -1.16, "range": "0.29 eV, 28% of their mean size (0.18 eV without RPBE)", "signs": "agree"}, "clean": {"rev-vdW-DF2": -0.76, "r²SCAN+rVV10": -0.84, "optB88-vdW": -0.76, "RPBE": -0.4}}, "in_rev-vdW-DF2": {"apart": {"RuO3*": "Ru to 4 Si; O to 2 Si (×3)", "RuO2*": "Ru to 4 Si; O to 1 Si (×2)", "O*": "O to 2 Si"}, "at_the_top": {"bonds_to_the_slab_Å": {"Ru1–Si(l)": [2.29, 2.31, 2.63], "O2–Si(l)": [1.74, 1.84], "O3–Si(l)": [1.72, 1.78]}, "own_bonds_Å": {"Ru1–O2": 2.1, "Ru1–O4": 1.71}, "bader_charge_e": -3.34, "bader_charges_e": {"Ru1": 0.33, "O2": -1.49, "O3": -1.55, "O4": -0.63}, "work_function_eV": {"the_layer_alone": 5.33, "with_it": 5.56}, "wavenumbers_cm-1": "50 95 131 149 211 238 346 439 477 511 555 860"}}, "doubts": ["Some of these results are doubtful; see the notes after them."], "notes_on_the_results": {"doubts": ["RuO3* moves an atom of the slab or the layer by 0.98 Å, so it doesn't simply lie on the face as that was cut.", "In rev-vdW-DF2 1 of 5 starts of RuO3* didn't stay as they were. The lowest of those moved an atom of the surface by 2.5 Å, 0.52 eV below the given state, which may be short-lived.", "The layer itself may not last. In rev-vdW-DF2 a structure of it in which a copy rose out of contact with the slab lay 0.62 eV lower, and was set aside."]}, "run_times": ["a search for a fragment's layers with the learned potential PET-MAD (86 atoms): 1,168 s on 16 vCPUs (AMD EPYC).", "anneals by molecular dynamics, and relaxations with a learned potential, and not DFT (80 atoms): 99 s on one shared H100.", "relaxations with a learned potential, and not DFT (80 atoms): 1 s on one shared H100.", "rev-vdW-DF2 relaxation of a slab in our DFT code, 5 runs (80 atoms): 40 to 70 s each on 16 vCPUs (AMD EPYC).", "rev-vdW-DF2 single point on a slab in our DFT code, with a search for lower electronic states, 4 runs (80 to 84 atoms): 21 to 961 s each on 16 vCPUs (AMD EPYC, Intel Xeon).", "a search for a fragment's poses with the learned potential PET-MAD (84 atoms): 544 s on 16 vCPUs (AMD EPYC).", "a search for a step's saddles with the learned potential PET-MAD, 2 runs (84 atoms): 1,969 to 2,007 s each on 16 vCPUs (Intel Xeon).", "rev-vdW-DF2 search for a saddle and its ends in our DFT code, with the learned potential PET-MAD choosing the steps, 3 runs (84 atoms): 5,479 to 10,065 s each on 16 vCPUs (AMD EPYC, Intel Xeon).", "r²SCAN+rVV10 single point on a slab in our DFT code, with a search for lower electronic states, 2 runs (80 to 84 atoms): 127 to 512 s each on 16 vCPUs (AMD EPYC, Intel Xeon).", "optB88-vdW single point on a slab in our DFT code, with a search for lower electronic states, 2 runs (80 to 84 atoms): 61 to 128 s each on 16 vCPUs (AMD EPYC, Intel Xeon).", "RPBE single point on a slab in our DFT code, with a search for lower electronic states, 2 runs (80 to 84 atoms): 44 to 73 s each on 16 vCPUs (AMD EPYC, Intel Xeon).", "rev-vdW-DF2 force constants of an adsorbate by finite differences in our DFT code (84 atoms): 1,974 s on 16 vCPUs (AMD EPYC)."]}